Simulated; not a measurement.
{"formula": "LiTaCl6", "space_group": "P-31m", "property": "spin–orbit splittings at the band edges", "method": {"name": "r²SCAN with spin–orbit coupling", "program": "dft", "known_error": "In our tests on 11 semiconductors with no atom heavier than tellurium, r²SCAN's split-off energies were typically 5% under the measured ones (in Carrier and Wei, arXiv:cond-mat/0403409), while its gaps are usually too narrow, and its spin splittings have had only one test against measurement (Sakano et al., arXiv:1205.3005)."}, "notes": ["The bands, and so the gap, were made self-consistent with spin–orbit coupling, with no atom moved.", "The crystal has an inversion, which with time reversal keeps every level twofold, so no band's spins are split.", "The remaining notes are on the crystal's structure and ground state.", "The gap of a halide in r²SCAN+rVV10 is typically 25 to 35% too narrow, by our tests."], "structure": {"cell": {"a": 6.153, "c": 6.11}, "sites": [["Li", "1a", 0, 0, 0], ["Ta", "1b", 0, 0, 0.5], ["Cl", "6k", 0.309, 0, 0.2714]], "relaxed_in": "r²SCAN+rVV10", "starting_structure": "a calculated one from the Alexandria database"}, "values": {"r²SCAN_gap_without_the_coupling_eV": 2.9, "r²SCAN_gap_with_the_coupling_eV": 2.85, "valence_top_at": "K", "conduction_bottom_at": "Γ", "valence_spin_splitting_meV": 0, "valence_spin_splitting_coefficient_α_eV_Å": 0, "conduction_spin_splitting_meV": 0, "conduction_spin_splitting_coefficient_α_eV_Å": 0}, "ground_state": {"method": "r²SCAN+rVV10", "program": "dft", "energy_above_hull_meV_per_atom": 37, "magnetic_order": "none"}, "notes_on_the_results": {"notes": ["Without the coupling, neither edge is a threefold level that lies clear of the other bands, so no split-off energy is given.", "The remaining notes are on the crystal's structure and ground state.", "The crystal's relaxation began in space group C2/m with 8 atoms in the primitive cell, and ended within 0.03 Å of the higher symmetry of space group P-31m.", "The crystal lies 37 meV per atom above another structure of this formula, one from our own calculations in space group R3."]}, "run_times": {"this_property": ["r²SCAN single point, 2 runs (8 atoms): 5 s (45 k-points) and 7 s (192 k-points) on 4 vCPUs.", "r²SCAN single point with band energies, 3 runs (8 atoms, 45 k-points): from 7 s (bands at 22 k-points) to 12 s (bands at 85 k-points) on 4 vCPUs (Intel Xeon), summing to 27 s.", "r²SCAN+SOC single point with band energies (8 atoms, 45 k-points, with a search for the band edges over many further k-points): 5 s on 16 vCPUs (AMD EPYC).", "Together these used 3.9 vCPU-minutes."]}}